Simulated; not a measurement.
{"defect": "In in place of Al", "place": "0.9 Å into the amorphous Al₂O₃ from interface 1, bixbyite In₂O₃(001) under amorphous Al₂O₃", "stack": "amorphous Al₂O₃ on bixbyite In₂O₃(001)", "series": ["In on the Al site of amorphous Al₂O₃ in a stack of amorphous Al₂O₃ on bixbyite In₂O₃(001), by its depth at interface 1, bixbyite In₂O₃(001) under amorphous Al₂O₃"], "model": "The clean cell has 230 atoms and is 10.2 × 10.2 Å in the plane. It repeats 15 Å of bixbyite In₂O₃ and 12 Å of amorphous Al₂O₃, with no vacuum. The periodic stack has 15 Å of bixbyite In₂O₃(001), at its own lattice, and 12 Å of amorphous Al₂O₃, with two abrupt interfaces and no hydrogen. The glass was melted and quenched between the crystal's faces, with springs to keep the crystal whole, on the learned potential NEP89, and then annealed on the learned potential PET-MAD, while a restraint kept the layers from polarising along the normal. This one was chosen from 8 that r²SCAN relaxed, by their energies, gaps, built-in fields and odd coordinations. r²SCAN aged it by keeping whichever of 140 local disturbances lowered it, and relaxed its atoms and its period. It is one model of many possible local structures. The disorder of so small a cell leaves a built-in field of about 0.5 V/nm in the film, in HSE06, which shifts its levels with depth.", "method": "Plane-wave PAW DFT in our DFT code, with waves that fade out about a cutoff of 510 eV and end at 561, the one k-point (¼, ¼, ¼) and 0.01 eV of Gaussian smearing. The meta-GGA r²SCAN and the screened hybrid HSE06 each relaxed all the atoms, at a fixed lattice. The learned potential PET-MAD, which knows no charge, relaxed 42 starts near this site and proposed 10 forms. Rough neutral single points, and then the relaxed states' orbitals, suggested which charges could be stable with the Fermi level between about -0.2 and 4.2 eV on HSE06's scale below. No charge past ±4 was tried, nor past ±2 in a cell that differs from the clean one only by an O atom or an added H. r²SCAN relaxed the likeliest forms, and some that were built by rule, with the charge +2, +1, 0 or −1. In each charge that it held, it also relaxed any new form among the lowest two that another learned potential found from those forms and 32 or more distortions. That search had two rounds, whose starts and forms are counted together, repeats included. The second had more and other distortions, and handed up to twice as many forms to r²SCAN. HSE06 relaxed the lowest of them and further starts, with the charge 0 or −1. Each charge's lowest state was then solved again, in every functional, with a free spin and a search for lower electronic states. A charge counts only if it stays at the defect. Its periodic images are removed by this study's own solution of Komsa and Pasquarello's model, with a Gaussian charge and a fitted dipole between layers of calculated permittivity, lined up at the far atoms. As a check, HSE06 relaxed each state again in a cell of twice the area, without that search. A layer's band edges are calculated apart, in the same functional on a k-mesh, and lined up by the potential at its inner atoms. They are the bulk material's, and lack a thin layer's confinement, though a monolayer's are those of the lone sheet. A crystal's have r²SCAN's shift from spin–orbit coupling, which nothing else has, and a glass's lie in the tails of its bands. No energy has vibrations or temperature.", "known_errors": "Against 10 measured levels of dangling bonds at Si and SiC under SiO₂, HSE06 was 0.58 eV off on average (28% of the gap). That failed our check, as it did no better between like cases than predicting no change. On Si its +1/0 levels were on average 0.31 eV too low (28%), and its 0/−1 levels 0.13 eV too high (12%). On SiC those of a C adatom over a second-layer C, which may not be the measured centre, were 2.01 eV too high (62%). Against 46 measured levels of main-group defects in bulk crystals, placed in the middle of such stacks' channels, HSE06 gave a value for 43, and was 0.13 eV off on average (7% of the gap). That missed our marks, but beat predicting no change between like cases. Against 24 measured levels of transition metals placed likewise, HSE06 was 0.18 eV off on average (13% of the gap). That passed our check. Against 9 measured levels in insulators, which are less surely assigned, HSE06 gave a value for 7, and was 0.54 eV off on average (8% of the insulator's calculated gap), mostly too low. That missed our marks, but beat predicting no change between like cases. Against 36 measured valence offsets at insulators, HSE06 was 0.73 eV off on average (36% of their size), mostly too low. That missed our marks, but beat predicting no change between like cases. HSE06's isotropic hyperfine couplings were a median of 22% from 9 measured ones. That missed our marks, but beat predicting no change between like cases. A 4×4 k-mesh moved r²SCAN's formation energies of seven defects by up to 0.03 eV (about 1%) in a stack on Si that is 12 Å wide, and a Si vacancy's by 0.18 eV (about 5%) in one of 11 Å. The search for forms had one round unless the method says two, and it can miss a lower one, above all in a glass. After one round, a harder search put some charge over 0.1 eV lower in r²SCAN in 18 of 70 random defects, by 0.55 eV on average (19% of those formation energies) and up to 1.3. After two, a third round did so in 8 of 50 others, by 0.47 eV on average (23% of those formation energies) and up to 1.0. A state with fewer than two unpaired electrons had our DFT code's light search for lower electronic states, and its standard one lowered none of 180 such states. In 139 defects, VASP's r²SCAN levels on the same structures differed by 0.02 eV on average (0.8% of the first layer's HSE06 gap).", "notes": ["None of the other charges that were tried gave HSE06 a deep level in that range. This cell can't show a shallow level.", "The defect may have further levels in its own layer's wider gap, since a charge whose orbital lies in the bands of bixbyite In₂O₃ can't be kept on it here."], "conventions": "Edges, levels and orbitals count from each functional's own valence edge of bixbyite In₂O₃, where that layer comes nearest to the defect. A formation energy has the Fermi level there, and exchanges atoms with tetragonal In and fcc Al. A solid element has its r²SCAN structure, a dense k-mesh, and no spin unless it's Cr, Mn, Fe, Co or Ni. A hybrid's energy for a metal is a doubtful zero, as the program often warned there of an unstable state, and its search lowered Co and Ni by 0.1 to 0.3 eV an atom. Atoms keep their numbers in the clean stack. The near atoms' places count from the defect's centre, with z across the layers. Each is at its periodic image nearest that, so a bond may cross the cell's edge. An IAO charge is an atom's charge in our DFT code's intrinsic atomic orbitals.", "the_site_in_the_clean_stack_in_HSE06": {"atoms": [{"atom": "Al140", "bonds_angstrom": ["O 1.722", "O 1.758", "O 1.787", "O 1.794"], "bond_angles_degrees": [92.7, 103.6, 108.9, 109.8, 115.2, 127.1], "iao_charge": 1.31}]}, "band_edges_eV": {"HSE06": {"bixbyite In₂O₃": {"valence": 0.0, "conduction": 2.6}, "amorphous Al₂O₃": {"valence": -0.14, "conduction": 5.3}}, "HISS": {"bixbyite In₂O₃": {"valence": 0.0, "conduction": 3.55}, "amorphous Al₂O₃": {"valence": -0.22, "conduction": 6.29}}, "TASK": {"bixbyite In₂O₃": {"valence": 0.0, "conduction": 2.67}, "amorphous Al₂O₃": {"valence": -0.09, "conduction": 6.03}}, "r²SCAN": {"bixbyite In₂O₃": {"valence": 0.0, "conduction": 1.67}, "amorphous Al₂O₃": {"valence": -0.02, "conduction": 4.35}}, "G₀W₀ from HSE06, in the bulk crystal, on HSE06's scale, with no like correction to the defect's levels": {"known_error": "G₀W₀'s edges aren't shown to be better than the hybrids'. It has no vertex terms or vibrations, its gap of Si is 1.41 eV, or 26% over the 1.12 measured at room temperature, and a start from r²SCAN made seven crystals' gaps 6 to 15% narrower.", "bixbyite In₂O₃": {"valence": -0.86, "conduction": 2.54}}}, "lowest held charges as the Fermi level rises through the gap of bixbyite In₂O₃": {"HSE06": ["0"], "HISS": ["0"], "TASK": ["0"], "r²SCAN": ["0"]}, "charge_states": [{"charge": "0", "formation_energy_eV": {"HSE06": 4.61, "HISS": 4.68, "r²SCAN": 4.5}, "in_HSE06": {"net_spin_moment_mu_B": 0, "atoms": [{"atom": "In231", "bonds_angstrom": {"O227": 2.001, "O224": 2.009, "O205": 2.038, "O203": 2.089, "O216": 2.474}, "iao_charge": 1.27}], "new_bonds_angstrom": {"O203–In231": 2.09, "O205–In231": 2.04, "O216–In231": 2.47, "O224–In231": 2.01, "O227–In231": 2.0}, "largest_move_of_a_host_atom_angstrom": {"within 5 Å": 0.5, "beyond": 0.13}, "included_correction_for_periodic_images_eV": 0.0, "near_atoms_angstrom": {"In231": [0.0, 0.0, 0.0], "O227": [-1.14, 1.19, -1.13], "O224": [-1.15, -0.21, 1.63], "O205": [1.06, -1.1, -1.35], "O203": [1.07, 1.34, 1.19], "O216": [-1.79, -1.58, -0.63], "O171": [2.08, -1.31, 1.19], "Al159": [-0.55, -1.47, 2.65], "Al164": [1.75, 0.43, 2.58], "In47": [-0.23, -2.61, -1.86], "Al143": [2.04, 2.53, 0.24], "In44": [-2.57, -0.02, -2.02], "O116": [-0.63, -2.87, 1.56], "O206": [3.11, 1.08, -0.45], "In46": [2.57, -0.04, -2.2], "In41": [-0.38, 2.51, -2.5], "O113": [0.6, 3.46, -0.68]}}, "change of HSE06's formation energy in a cell of twice the area, eV": 0.0}], "to_add_to_HSE06's_formation_energies_eV": {"with In from bixbyite In₂O₃ that is in equilibrium with the element O": 4.08, "with Al from amorphous Al₂O₃ that is in equilibrium with the element O": -7.49}, "charges_tried_and_not_held": {"HSE06": {"−1": "an electron lay in the stack's own empty states, wholly or in part"}, "r²SCAN": {"+2": "the charge or a change of bonds went elsewhere in the stack", "+1": "the charge or a change of bonds went elsewhere in the stack", "−1": "an electron lay in the stack's own empty states, wholly or in part"}}, "agreement_of_the_functionals": {"formation_energies_of_one_sign": "1 of 1"}, "run_times": ["r²SCAN relaxation in our DFT code (230 atoms): 73 s on 16 vCPUs (AMD EPYC).", "search of the defect's forms with the learned potential PET-MAD, 2 runs (230 atoms): 186 to 303 s each on 16 vCPUs (AMD EPYC).", "r²SCAN single point with a search for lower states in our DFT code (230 atoms): 100 s on 16 vCPUs (AMD EPYC).", "r²SCAN rough single points on the proposed forms in our DFT code, 2 runs (230 atoms): 27 to 136 s each on 16 vCPUs (AMD EPYC 9755, Intel Xeon 6975P-C).", "r²SCAN relaxation in our DFT code, 10 runs (230 atoms): 10 to 22 s each on one H100.", "relaxations with a learned potential, and not DFT, 2 runs (230 atoms): 7 to 16 s each on one shared H100.", "r²SCAN single point with a search for lower states in our DFT code (230 atoms): 11 s on one H100.", "HSE06 relaxation in our DFT code (230 atoms): 186 s on 16 vCPUs (AMD EPYC).", "HSE06 single point with a search for lower states in our DFT code (230 atoms): 371 s on 32 vCPUs (AMD EPYC).", "HSE06 relaxation in our DFT code, 3 runs (230 to 460 atoms): 13 to 29 s each on one H100.", "HSE06 single point with a search for lower states in our DFT code (230 atoms): 29 s on one H100.", "HISS single point with a search for lower states in our DFT code (230 atoms): 42 s on one H100.", "HISS single point with a search for lower states in our DFT code (230 atoms): 462 s on 32 vCPUs (AMD EPYC).", "TASK single point with a search for lower states in our DFT code (230 atoms): 11 s on one H100.", "TASK single point with a search for lower states in our DFT code (230 atoms): 94 s on 16 vCPUs (AMD EPYC).", "HSE06 relaxation in our DFT code (460 atoms): 26 s on one H200."]}